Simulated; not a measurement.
{"formula": "Ni4Zn8In", "space_group": "I4/mmm", "property": "relaxed structure and formation energy", "method": {"name": "r²SCAN", "program": "dft", "known_error": "On alloys and other crystals with few anions or none in our tests, it missed measured formation enthalpies by 0.05 eV per atom and volumes by 1.5% on average. Its competing phases and elements may have used any of our builds. Put on one zero, their energies agreed within 0.13 meV per atom in nine of ten, but about one magnetic run in fifty ended in another state."}, "notes": ["A learned potential took the relaxation's first steps, and DFT finished it. No distortion of lower symmetry was looked for, except any that an order of spins or orbitals brings, so the crystal may be unstable against one.", "The hull is built from a list of measured and predicted phases of these elements, in the same method. Most of those were relaxed by a learned potential and then loosely by DFT, which in a few left the potential's cell as it was.", "In our tests the cohesive energies of 22 transition metals missed by 0.4 eV per atom on average, and a compound carries its elements' errors in proportion.", "The states at the Fermi level are averaged over about 0.1 eV.", "A label such as Zn1 counts that element's sites, in the structure's order.", "The formation energy is relative to ferromagnetic fcc Ni, hcp Zn and tetragonal In.", "Our list of phases has no other structure of this formula, so none was compared."], "values": {"formation_energy_eV_per_atom": -0.151, "energy_above_hull_meV_per_atom": 63, "cohesive_energy_eV_per_atom": 2.67, "band_gap_eV": 0.0, "states_at_fermi_level_per_eV_per_atom": 0.42, "unenhanced_sommerfeld_coefficient_mJ_per_K2_per_mol_of_atoms": 0.98, "density_g_per_cm3": 8.22, "volume_Å3_per_atom": 13.55, "magnetic_order": "none", "dimensions_of_bonding": 3, "is_polar": false, "nearest_neighbours_Å": {"Ni–Zn": 2.45, "Zn–In": 2.79}, "neighbours": {"Ni": "8 Zn (4 at 2.45 and 4 at 2.54 Å), 2 Ni at 2.52 Å and 2 In at 3.21 Å [distorted icosahedron]", "Zn1": "4 Ni at 2.54 Å, 9 Zn (5 at 2.67 to 2.79 and 4 at 3.20 Å) and 1 In at 2.79 Å", "Zn2": "4 Ni at 2.45 Å, 6 Zn (2 at 2.67 and 4 at 2.68 Å) and 2 In at 3.15 Å [distorted icosahedron]", "In": "12 Zn (4 at 2.79 and 8 at 3.15 Å) and 8 Ni at 3.21 Å"}, "lowest_mixture_of_other_formulas": [{"formula": "Ni16Zn53", "space_group": "Cmce", "share_of_atoms": 0.669, "formation_energy_eV_per_atom": -0.201, "structure_is_from": "the Materials Project"}, {"formula": "NiZn", "space_group": "P4/mmm", "share_of_atoms": 0.202, "formation_energy_eV_per_atom": -0.254, "structure_is_from": "the Materials Project"}, {"formula": "Ni2In3", "space_group": "P-3m1", "share_of_atoms": 0.128, "formation_energy_eV_per_atom": -0.223, "structure_is_from": "the Materials Project"}], "energy_above_that_mixture_meV_per_atom": 63}, "structure": {"cell": {"a": 8.367, "c": 5.033}, "sites": [["Ni", "8f", 0.25, 0.25, 0.25], ["Zn", "8i", 0.3332, 0, 0], ["Zn", "8j", 0.2733, 0.5, 0], ["In", "2a", 0, 0, 0]], "relaxed_in": "r²SCAN", "before_relaxation": {"source": "a calculated one from the Alexandria database", "space_group": "I4/mmm", "cell": {"a": 8.508, "c": 5.107}, "sites": [["Ni", "8f", 0.25, 0.25, 0.25], ["Zn", "8i", 0.3331, 0, 0], ["Zn", "8j", 0.2744, 0.5, 0], ["In", "2a", 0, 0, 0]]}}, "notes_on_the_results": {"notes": ["No lower state came from starting with parallel or opposed spins."]}, "run_times": {"relaxation_and_ground_state": ["The learned potential PET-OMat, first guess at the structure, which DFT may not use (13 atoms): 12 s on 4 vCPUs (AMD EPYC).", "r²SCAN single point, 8 runs (13 atoms): from 8 s (180 k-points, light settings) to 17 s (180 k-points, spin-polarised, light settings) on 4 vCPUs (AMD EPYC), summing to 96 s.", "r²SCAN single point, 4 runs (spin-polarised, light settings): from 11 s (26 atoms, 90 k-points) to 30 s (26 atoms, 128 k-points) on 16 vCPUs (AMD EPYC), summing to 65 s.", "r²SCAN relaxation (13 atoms, 256 k-points, 6 steps): 12 s on 16 vCPUs (AMD EPYC).", "r²SCAN single point with band energies (13 atoms, 256 k-points, bands at 139 k-points): 14 s on 16 vCPUs (AMD EPYC).", "Together these used 31 vCPU-minutes."]}}